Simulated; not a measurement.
{"formula": "BaBi4Ti4O15", "space_group": "I4/mmm", "property": "band gap", "method": {"name": "HSE06, without phonons or spin–orbit coupling, but for the values that name the coupling", "program": "dft", "known_error": "In our tests on 25 oxides of early transition metals to which it gave 2 to 4 eV, HSE06 missed the measured gap, mostly an edge of absorption, by 0.4 eV on average, and was usually too wide."}, "notes": ["The change that spin–orbit coupling makes to the gap is from HSE06 made self-consistent with it.", "Coordinates of k are in the reciprocal axes of the conventional cell."], "values": {"band_gap_eV": 3.07, "gap_type": "indirect", "valence_top_at": "zone-boundary point k = (0.5, 0.5, 0)", "conduction_bottom_at": "Γ", "least_direct_gap_eV": 3.51, "least_direct_gap_at": "Γ", "band_gap_with_spin_orbit_eV": 2.61, "least_direct_gap_with_spin_orbit_eV": 3.0}, "measured": ["Measured on BaBi4Ti4O15 (phase not stated): band gap 3.3 eV (powder).", "Measured on BaBi4Ti4O15 (orthorhombic Aurivillius, Cmc21): optical gap 3.2 eV (direct, UV-vis absorption)."], "structure": {"cell": {"a": 3.866, "c": 40.35}, "sites": [["Ba", "2a", 0, 0, 0], ["Bi", "4e", 0, 0, 0.1038], ["Bi", "4e", 0, 0, 0.2192], ["Ti", "4e", 0, 0, 0.3477], ["Ti", "4e", 0, 0, 0.449], ["O", "2b", 0, 0, 0.5], ["O", "4d", 0, 0.5, 0.25], ["O", "4e", 0, 0, 0.3038], ["O", "4e", 0, 0, 0.4017], ["O", "8g", 0, 0.5, 0.0515], ["O", "8g", 0, 0.5, 0.1429]], "relaxed_in": "r²SCAN", "starting_structure": "a calculated one from the Alexandria database"}, "ground_state": {"method": "r²SCAN", "program": "dft", "energy_above_hull_meV_per_atom": 54, "band_gap_eV": 2.13, "band_gap_with_spin_orbit_eV": 1.76, "magnetic_order": "none"}, "run_times": {"this_property": ["HSE06 single point with band energies, 2 runs (24 atoms): 22 s (25 k-points, bands at 3 k-points) and 28 s (49 k-points, bands at 4 k-points) on 16 vCPUs (AMD EPYC).", "HSE06+SOC single point with band energies (24 atoms, 25 k-points, bands at 3 k-points): 1.9 min on 32 vCPUs (AMD EPYC).", "Together these used 73 vCPU-minutes."]}}